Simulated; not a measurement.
{"formula": "Cu2ZnTiS4", "space_group": "I-42m", "property": "Seebeck coefficient against doping and temperature", "of": {"carriers": "holes"}, "method": {"name": "Boltzmann equation at a constant relaxation time, on r²SCAN's bands with spin–orbit coupling", "program": "The DFT code and BoltzTraP2 26.3.1", "known_error": "In our tests on 18 doped crystals with gaps under 1 eV in r²SCAN, it missed 76 measured coefficients by 24 μV/K in the median, and nine in ten by under 100."}, "notes": ["BoltzTraP2 interpolated the bands from 142 k-points that symmetry leaves distinct, and misses further points near the edges by about 1 meV.", "Each mass is that of one parabolic band with as many holes and the same conductivity or Seebeck coefficient. Those are of the holes alone, and count the undoped crystal's own among them.", "The values without an axis are for grains of all orientations side by side.", "While one sign of carrier conducts, the coefficient depends on how the relaxation time changes with energy, and not on its length. The second set of values has scattering in proportion to the density of states, which in doped crystals missed measurements by more, nearly always falling short, and sometimes had the wrong sign.", "Doping only moves the Fermi level in the static crystal's bands, which is crude at 10²¹ per cm³. Phonon drag and polarons are left out, and whether the crystal can be so doped or so heated isn't calculated.", "The remaining notes are on the crystal's structure and ground state.", "r²SCAN puts Cu's and Ag's filled d levels too high, so such a compound's gap is typically 0.6 to 1.1 eV too narrow, and can close."], "caution": "Some of these results are doubtful; see the notes after them.", "structure": {"cell": {"a": 5.353, "c": 10.512}, "sites": [["Cu", "4d", 0, 0.5, 0.25], ["Zn", "2a", 0, 0, 0], ["Ti", "2b", 0, 0, 0.5], ["S", "8i", 0.2464, 0.2464, 0.3727]], "relaxed_in": "r²SCAN", "starting_structure": "a calculated one from the Alexandria database"}, "values": {"net_doping_per_cm3": [1e+18, 1e+19, 1e+20, 1e+21], "seebeck_coefficient_microvolt_per_K": {"300 K": [688, 490, 298, 135], "600 K": [653, 586, 390, 200], "900 K": [-98, 289, 421, 231]}, "seebeck_coefficient_with_scattering_by_density_of_states_microvolt_per_K": {"300 K": [594, 397, 210, 83], "600 K": [210, 517, 330, 159], "900 K": [-378, -159, 358, 199]}, "seebeck_coefficient_by_axis_microvolt_per_K": {"a": {"300 K": [683, 485, 292, 127], "600 K": [640, 579, 383, 194], "900 K": [-124, 266, 416, 228]}, "c": {"300 K": [730, 532, 343, 178], "600 K": [720, 622, 424, 226], "900 K": [59, 406, 441, 244]}}, "conductivity_over_relaxation_time_1e18_per_ohm_m_s": {"300 K": [0.012, 0.12, 1.2, 11], "600 K": [0.011, 0.1, 1.0, 9.5], "900 K": [0.13, 0.14, 0.89, 8.5]}, "conductivity_over_relaxation_time_by_axis_1e18_per_ohm_m_s": {"a": {"300 K": [0.016, 0.16, 1.6, 13], "600 K": [0.014, 0.13, 1.3, 12], "900 K": [0.17, 0.18, 1.1, 10]}, "c": {"300 K": [0.0042, 0.042, 0.42, 4.7], "600 K": [0.0054, 0.049, 0.49, 5.2], "900 K": [0.054, 0.071, 0.49, 4.9]}}, "undoped_seebeck_coefficient_microvolt_per_K": {"600 K": -198, "900 K": -147}, "undoped_seebeck_coefficient_with_scattering_by_density_of_states_microvolt_per_K": {"600 K": -574, "900 K": -389}, "undoped_seebeck_coefficient_by_axis_microvolt_per_K": {"a": {"600 K": -221, "900 K": -170}, "c": {"600 K": -46, "900 K": 5}}, "undoped_conductivity_over_relaxation_time_1e18_per_ohm_m_s": {"600 K": 0.0064, "900 K": 0.13}, "undoped_conductivity_over_relaxation_time_by_axis_1e18_per_ohm_m_s": {"a": {"600 K": 0.0084, "900 K": 0.17}, "c": {"600 K": 0.0026, "900 K": 0.054}}, "undoped_carriers_of_each_sign_per_cm3": {"600 K": 2.2e+17, "900 K": 5e+18}, "fermi_level_below_the_valence_band_top_eV": {"300 K": [-0.14, -0.08, -0.01, 0.07], "600 K": [-0.34, -0.22, -0.1, 0.03], "900 K": [-0.43, -0.37, -0.21, -0.02]}, "conductivity_mass_in_electron_masses": {"300 K": [2.3, 2.3, 2.3, 2.7], "600 K": [2.8, 2.8, 2.8, 3.0], "900 K": [3.2, 3.2, 3.2, 3.3]}, "seebeck_mass_in_electron_masses": {"300 K": [4.5, 4.5, 4.7, 5.3], "600 K": [4.8, 4.8, 4.8, 4.8], "900 K": [4.3, 4.3, 4.3, 4.2]}, "highest_power_factor_over_relaxation_time_1e10_W_per_m_K2_s": {"300 K": 19, "600 K": 38, "900 K": 45}, "doping_at_that_power_factor_per_cm3": {"300 K": 1e+21, "600 K": 1e+21, "900 K": 1e+21}, "seebeck_coefficient_at_that_power_factor_microvolt_per_K": {"300 K": 135, "600 K": 200, "900 K": 231}, "gap_of_these_bands_eV": 0.75}, "ground_state": {"method": "r²SCAN", "program": "dft", "energy_above_hull_meV_per_atom": 37, "magnetic_order": "none"}, "notes_on_the_results": {"notes": ["The undoped crystal's own electrons and holes change the coefficient by 10 μV/K or more up to 10¹⁸ per cm³ at 600 K and up to 10¹⁹ at 900 K, and the second set's often at heavier doping and lower temperature too. Those values, of which some even have their sign reversed, hang on the gap, and on giving electrons and holes the same relaxation time. r²SCAN usually makes a gap too narrow. HSE06 gives these bands a gap of 1.64 eV.", "The bands have a gap of 0.75 eV, against a gap of 0.77 eV without spin–orbit coupling.", "Within 0.3 eV of their top, the valence bands have maxima at the zone-boundary point k = (0.5, 0.5, 0) (2 valleys), at the zone-boundary point k = (0, 0, 1) (one valley, 0.03 eV lower), at the zone-boundary point k = (0, 0, 1) (one valley, 0.09 eV lower) and at the zone-boundary point k = (0.5, 0.5, 0) (2 valleys, 0.22 eV lower). Here k is in the reciprocal axes of the conventional cell. Valleys with a barrier of under 15 meV between them count as one.", "The undoped values hang on the gap, and the coefficient above all on the assumption that electrons and holes have the same relaxation time. At 300 K the gap is too wide for the sums to give them.", "The highest power factor is sought among the dopings of 10¹⁷ to 10²¹ per cm³ that give the coefficient the carriers' own sign, and leave the Fermi level within 0.5 eV of the gap. At 300, 600 and 900 K it is still rising at one of those limits."]}, "run_times": {"this_property": ["r²SCAN+SOC single point with band energies, 3 runs (8 atoms, 147 k-points): from 14 s (bands at 30 k-points) to 28 s (bands at 126 k-points) on 16 vCPUs (Intel Xeon), summing to 64 s.", "BoltzTraP2, band interpolation and Boltzmann transport (8 atoms, 20 bands, 142 irreducible k-points): 7 s on 4 vCPUs (Intel Xeon).", "BoltzTraP2, band interpolation and search for valleys (8 atoms, 20 bands, 142 irreducible k-points): 3 s on 4 vCPUs (Intel Xeon).", "Together these used 18 vCPU-minutes."]}}